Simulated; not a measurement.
{"series": "N atoms in place of O in amorphous In–Ga–Zn oxides in which Zn is 1/6 of the cations", "what_changes": "how much of the rest is Ga, in place of In, and the rate of cooling where the members' names differ in it", "about": "These values are gathered from the members' own records, and the series may have further members that aren't given here. A pair of members is compared in the methods that have both. The methods disagree on it if two put it in opposite orders, each by more than any stated margin, and it's otherwise too close to tell if one is within that margin. Signs are counted likewise. A percentage is null where the mean size is within the margin. Agreement between methods doesn't show that they're right.", "quantities": [{"quantity": "the mean over sites of the level (+1/−1) from the conduction edge, in eV"}, {"quantity": "the mean over sites of the level (+1/0) from the conduction edge, in eV"}, {"quantity": "the mean over sites of the level (0/−1) from the conduction edge, in eV"}, {"quantity": "the mean over sites of the level (+1/−1) over the valence edge, in eV"}, {"quantity": "the mean over sites of the level (+1/0) over the valence edge, in eV"}, {"quantity": "the mean over sites of the level (0/−1) over the valence edge, in eV"}, {"quantity": "the mean over sites of the correlation energy U, which is the second electron's level less the first's, in eV"}, {"quantity": "the mean over sites of the formation energy at charge +1, in eV", "methods_and_checks": ["Plane-wave PAW DFT in our DFT code, in periodic amorphous cells of about 72 metal atoms that a learned potential quenched and r²SCAN relaxed. r²SCAN found the structures, and the hybrids are single points there. DD-PBE0 has 1/ε∞ of exact exchange, and HISS is a double range-separated hybrid. Each site is an O that was chosen at random, apart from its cell's others. \"HSE06, relaxed\" is no single point, but has each structure converged again in HSE06. At each charge DFT relaxed starting structures about the site. Where a first round of those gave a form of the wanted sort, with an even number of electrons, a learned potential proposed more. The lowest form of that sort was taken, which needn't be the lowest in the cell. Where hops were searched, it then settled, step by step, into any lower minimum that it reaches with its charge kept, either over less than 0.2 eV or, if that minimum is no hop away, by a way no higher than its lowest hop. The film wasn't annealed about it. At −1 it's the ion N³⁻ at the chosen O's site, or within 2.5 Å of it. At 0 that N has one hole, and at +1 it's bonded to a neighbouring O, wherever the two then lie. A lone N with two holes, or one that is bonded to several O, wasn't searched. A single hole counts as trapped if two atoms have at least 0.45 of its spin in r²SCAN, by Hirshfeld's moments. r²SCAN tends to spread a hole, and to distort the film too little about it. It may find none where a hybrid would, and the hybrids' single points may bind one too weakly. That, or a missed form, would make the correlation energy U too low. A formation energy has the Fermi level at the same method's conduction edge, counts N from ½N₂ and O from ½O₂ at rest, and has Kumagai and Oba's correction for a charge's images. A level (q/q′) is the Fermi level at which those charges' lowest forms tie. Unless they say otherwise, levels are counted from the same method's conduction edge in the perfect cell, with its atoms at rest, so a positive one is in the band. The valence edge is that cell's highest filled level, and a level under it means that the holes would rather be in the band. Two charges' forms may lie at different places, and what is calculated from both then includes the energy of that move. A site that has no such form, as one that traps nothing, has no value. Two sites that lead to one form count once. The methods share their sites, so they can agree on a difference that is only the sites' scatter. At 30 sites of ten such defects in three compositions, r²SCAN's search was repeated with up to twice the starts and other random shakes. Of their 55 forms, 51 kept their energy within 0.05 eV. The other four differed by 0.3 to 0.5 eV (20 to 35% of r²SCAN's mean gap), two each way, so a search can miss a lower form. In cells four times as large, relaxed again in r²SCAN at the lower cutoff and with no new search, 55 formation energies moved by 0.13 eV, and 39 levels by 0.12 (root mean squares; both about 9% of that gap). Those of charged added O, of two holes and of two trapped electrons moved by up to 0.5. At the same structures, 16 r²SCAN levels differed in VASP by 0.04 eV, and 47 formation energies by 0.08 (root mean squares; 3 and 6% of that gap). From each method's conduction edge, 27 two-electron levels of added O, and of N, F or Cl in an O's place, lay on average 0.60 eV higher in r²SCAN than in the RPA with G₀W₀'s edge, and 0.42 higher in HSE06 (20 and 14% of G₀W₀'s gap). DD-PBE0's and HISS's differed from the RPA's by 2 and 4% of it (root mean squares). No energy or level of this defect in an amorphous film was compared with a measurement, so those and their trends with composition are unchecked. In crystals, the enthalpies of making Zn₃N₂, GaN and InN from their metals' oxides and N₂, with O₂ given off, were compared with measured ones, at 298 K and with r²SCAN's harmonic modes. HSE06's were 8% too low (0.39 eV for each N; a root mean square), which misses our bar of 0.2 eV, DD-PBE0's 8%, r²SCAN's 6% and HISS's 3%. HSE06's changes between metals were off by 22% of the measured changes, within our bar of 50%. In crystalline ZnO, the (0/−1) level's depth under the conduction edge was compared with a measured optical threshold. HSE06's was 45% too shallow (0.95 eV), which misses our bar of 0.3 eV, r²SCAN's 72%, DD-PBE0's 30% and HISS's 27%, though a threshold can overstate a level's depth. There HSE06 puts most of the neutral form's hole on N, as is observed. The level's change between oxides is unchecked. HSE06's gap of amorphous InGaZnO₄ is 21% under measured ones, and DD-PBE0's and HISS's are 8 to 9% over."], "members": [{"member": "In:Ga:Zn = 5:0:1, cooled at 30 K/ps", "note": "Over 12 of 14 sites, with a standard error of about 0.12."}, {"member": "In:Ga:Zn = 4:1:1, cooled at 10 K/ps", "note": "Over 12 of 14 sites, with a standard error of about 0.12.", "r²SCAN": 5.22, "HSE06": 5.28, "DD-PBE0": 5.63, "HISS": 5.91, "HSE06, relaxed": 5.31}, {"member": "In:Ga:Zn = 3:2:1, cooled at 10 K/ps", "note": "Over 15 of 16 sites, with a standard error of about 0.12.", "r²SCAN": 5.4, "HSE06": 5.5, "DD-PBE0": 5.9, "HISS": 6.15, "HSE06, relaxed": 5.53}, {"member": "In:Ga:Zn = 2:3:1, cooled at 10 K/ps", "note": "Over 16 of 16 sites, with a standard error of about 0.13.", "r²SCAN": 5.42, "HSE06": 5.57, "DD-PBE0": 6.04, "HISS": 6.22, "HSE06, relaxed": 5.6}, {"member": "In:Ga:Zn = 1:4:1, cooled at 10 K/ps", "note": "Over 16 of 16 sites, with a standard error of about 0.11.", "r²SCAN": 5.59, "HSE06": 5.72, "DD-PBE0": 6.23, "HISS": 6.29, "HSE06, relaxed": 5.74}, {"member": "In:Ga:Zn = 0:5:1, cooled at 10 K/ps", "note": "Over 16 of 16 sites, with a standard error of about 0.12.", "r²SCAN": 6.02, "HSE06": 6.22, "DD-PBE0": 6.85, "HISS": 6.91, "HSE06, relaxed": 6.23}]}, {"quantity": "the mean over sites of the formation energy at charge 0, in eV", "methods_and_checks": ["Plane-wave PAW DFT in our DFT code, in periodic amorphous cells of about 72 metal atoms that a learned potential quenched and r²SCAN relaxed. r²SCAN found the structures, and the hybrids are single points there. DD-PBE0 has 1/ε∞ of exact exchange, and HISS is a double range-separated hybrid. Each site is an O that was chosen at random, apart from its cell's others. \"HSE06, relaxed\" is no single point, but has each structure converged again in HSE06. At each charge DFT relaxed starting structures about the site. Where a first round of those gave a form of the wanted sort, with an even number of electrons, a learned potential proposed more. The lowest form of that sort was taken, which needn't be the lowest in the cell. Where hops were searched, it then settled, step by step, into any lower minimum that it reaches with its charge kept, either over less than 0.2 eV or, if that minimum is no hop away, by a way no higher than its lowest hop. The film wasn't annealed about it. At −1 it's the ion N³⁻ at the chosen O's site, or within 2.5 Å of it. At 0 that N has one hole, and at +1 it's bonded to a neighbouring O, wherever the two then lie. A lone N with two holes, or one that is bonded to several O, wasn't searched. A single hole counts as trapped if two atoms have at least 0.45 of its spin in r²SCAN, by Hirshfeld's moments. r²SCAN tends to spread a hole, and to distort the film too little about it. It may find none where a hybrid would, and the hybrids' single points may bind one too weakly. That, or a missed form, would make the correlation energy U too low. A formation energy has the Fermi level at the same method's conduction edge, counts N from ½N₂ and O from ½O₂ at rest, and has Kumagai and Oba's correction for a charge's images. A level (q/q′) is the Fermi level at which those charges' lowest forms tie. Unless they say otherwise, levels are counted from the same method's conduction edge in the perfect cell, with its atoms at rest, so a positive one is in the band. The valence edge is that cell's highest filled level, and a level under it means that the holes would rather be in the band. Two charges' forms may lie at different places, and what is calculated from both then includes the energy of that move. A site that has no such form, as one that traps nothing, has no value. Two sites that lead to one form count once. The methods share their sites, so they can agree on a difference that is only the sites' scatter. At 30 sites of ten such defects in three compositions, r²SCAN's search was repeated with up to twice the starts and other random shakes. Of their 55 forms, 51 kept their energy within 0.05 eV. The other four differed by 0.3 to 0.5 eV (20 to 35% of r²SCAN's mean gap), two each way, so a search can miss a lower form. In cells four times as large, relaxed again in r²SCAN at the lower cutoff and with no new search, 55 formation energies moved by 0.13 eV, and 39 levels by 0.12 (root mean squares; both about 9% of that gap). Those of charged added O, of two holes and of two trapped electrons moved by up to 0.5. At the same structures, 16 r²SCAN levels differed in VASP by 0.04 eV, and 47 formation energies by 0.08 (root mean squares; 3 and 6% of that gap). From each method's conduction edge, 27 two-electron levels of added O, and of N, F or Cl in an O's place, lay on average 0.60 eV higher in r²SCAN than in the RPA with G₀W₀'s edge, and 0.42 higher in HSE06 (20 and 14% of G₀W₀'s gap). DD-PBE0's and HISS's differed from the RPA's by 2 and 4% of it (root mean squares). No energy or level of this defect in an amorphous film was compared with a measurement, so those and their trends with composition are unchecked. In crystals, the enthalpies of making Zn₃N₂, GaN and InN from their metals' oxides and N₂, with O₂ given off, were compared with measured ones, at 298 K and with r²SCAN's harmonic modes. HSE06's were 8% too low (0.39 eV for each N; a root mean square), which misses our bar of 0.2 eV, DD-PBE0's 8%, r²SCAN's 6% and HISS's 3%. HSE06's changes between metals were off by 22% of the measured changes, within our bar of 50%. In crystalline ZnO, the (0/−1) level's depth under the conduction edge was compared with a measured optical threshold. HSE06's was 45% too shallow (0.95 eV), which misses our bar of 0.3 eV, r²SCAN's 72%, DD-PBE0's 30% and HISS's 27%, though a threshold can overstate a level's depth. There HSE06 puts most of the neutral form's hole on N, as is observed. The level's change between oxides is unchecked. HSE06's gap of amorphous InGaZnO₄ is 21% under measured ones, and DD-PBE0's and HISS's are 8 to 9% over."], "members": [{"member": "In:Ga:Zn = 5:0:1, cooled at 30 K/ps", "note": "Over 14 of 14 sites, with a standard error of about 0.06.", "r²SCAN": 4.61, "DD-PBE0": 4.68, "HISS": 4.78, "HSE06, relaxed": 4.68}, {"member": "In:Ga:Zn = 4:1:1, cooled at 10 K/ps", "note": "Over 13 of 14 sites, with a standard error of about 0.06.", "r²SCAN": 4.71, "HSE06": 4.77, "DD-PBE0": 4.78, "HISS": 4.87, "HSE06, relaxed": 4.77}, {"member": "In:Ga:Zn = 3:2:1, cooled at 10 K/ps", "note": "Over 16 of 16 sites, with a standard error of about 0.06.", "r²SCAN": 4.6, "DD-PBE0": 4.68, "HISS": 4.75}, {"member": "In:Ga:Zn = 2:3:1, cooled at 10 K/ps", "note": "Over 16 of 16 sites, with a standard error of about 0.04.", "r²SCAN": 4.66, "DD-PBE0": 4.75, "HISS": 4.84}, {"member": "In:Ga:Zn = 1:4:1, cooled at 10 K/ps", "note": "Over 16 of 16 sites, with a standard error of about 0.05.", "r²SCAN": 4.55, "HSE06": 4.64, "DD-PBE0": 4.65, "HISS": 4.73, "HSE06, relaxed": 4.63}, {"member": "In:Ga:Zn = 0:5:1, cooled at 10 K/ps", "note": "Over 16 of 16 sites, with a standard error of about 0.04.", "r²SCAN": 4.56, "HSE06": 4.65, "DD-PBE0": 4.66, "HISS": 4.71, "HSE06, relaxed": 4.64}]}, {"quantity": "the mean over sites of the formation energy at charge −1, in eV", "methods_and_checks": ["Plane-wave PAW DFT in our DFT code, in periodic amorphous cells of about 72 metal atoms that a learned potential quenched and r²SCAN relaxed. r²SCAN found the structures, and the hybrids are single points there. DD-PBE0 has 1/ε∞ of exact exchange, and HISS is a double range-separated hybrid. Each site is an O that was chosen at random, apart from its cell's others. \"HSE06, relaxed\" is no single point, but has each structure converged again in HSE06. At each charge DFT relaxed starting structures about the site. Where a first round of those gave a form of the wanted sort, with an even number of electrons, a learned potential proposed more. The lowest form of that sort was taken, which needn't be the lowest in the cell. Where hops were searched, it then settled, step by step, into any lower minimum that it reaches with its charge kept, either over less than 0.2 eV or, if that minimum is no hop away, by a way no higher than its lowest hop. The film wasn't annealed about it. At −1 it's the ion N³⁻ at the chosen O's site, or within 2.5 Å of it. At 0 that N has one hole, and at +1 it's bonded to a neighbouring O, wherever the two then lie. A lone N with two holes, or one that is bonded to several O, wasn't searched. A single hole counts as trapped if two atoms have at least 0.45 of its spin in r²SCAN, by Hirshfeld's moments. r²SCAN tends to spread a hole, and to distort the film too little about it. It may find none where a hybrid would, and the hybrids' single points may bind one too weakly. That, or a missed form, would make the correlation energy U too low. A formation energy has the Fermi level at the same method's conduction edge, counts N from ½N₂ and O from ½O₂ at rest, and has Kumagai and Oba's correction for a charge's images. A level (q/q′) is the Fermi level at which those charges' lowest forms tie. Unless they say otherwise, levels are counted from the same method's conduction edge in the perfect cell, with its atoms at rest, so a positive one is in the band. The valence edge is that cell's highest filled level, and a level under it means that the holes would rather be in the band. Two charges' forms may lie at different places, and what is calculated from both then includes the energy of that move. A site that has no such form, as one that traps nothing, has no value. Two sites that lead to one form count once. The methods share their sites, so they can agree on a difference that is only the sites' scatter. At 30 sites of ten such defects in three compositions, r²SCAN's search was repeated with up to twice the starts and other random shakes. Of their 55 forms, 51 kept their energy within 0.05 eV. The other four differed by 0.3 to 0.5 eV (20 to 35% of r²SCAN's mean gap), two each way, so a search can miss a lower form. In cells four times as large, relaxed again in r²SCAN at the lower cutoff and with no new search, 55 formation energies moved by 0.13 eV, and 39 levels by 0.12 (root mean squares; both about 9% of that gap). Those of charged added O, of two holes and of two trapped electrons moved by up to 0.5. At the same structures, 16 r²SCAN levels differed in VASP by 0.04 eV, and 47 formation energies by 0.08 (root mean squares; 3 and 6% of that gap). From each method's conduction edge, 27 two-electron levels of added O, and of N, F or Cl in an O's place, lay on average 0.60 eV higher in r²SCAN than in the RPA with G₀W₀'s edge, and 0.42 higher in HSE06 (20 and 14% of G₀W₀'s gap). DD-PBE0's and HISS's differed from the RPA's by 2 and 4% of it (root mean squares). No energy or level of this defect in an amorphous film was compared with a measurement, so those and their trends with composition are unchecked. In crystals, the enthalpies of making Zn₃N₂, GaN and InN from their metals' oxides and N₂, with O₂ given off, were compared with measured ones, at 298 K and with r²SCAN's harmonic modes. HSE06's were 8% too low (0.39 eV for each N; a root mean square), which misses our bar of 0.2 eV, DD-PBE0's 8%, r²SCAN's 6% and HISS's 3%. HSE06's changes between metals were off by 22% of the measured changes, within our bar of 50%. In crystalline ZnO, the (0/−1) level's depth under the conduction edge was compared with a measured optical threshold. HSE06's was 45% too shallow (0.95 eV), which misses our bar of 0.3 eV, r²SCAN's 72%, DD-PBE0's 30% and HISS's 27%, though a threshold can overstate a level's depth. There HSE06 puts most of the neutral form's hole on N, as is observed. The level's change between oxides is unchecked. HSE06's gap of amorphous InGaZnO₄ is 21% under measured ones, and DD-PBE0's and HISS's are 8 to 9% over."], "members": [{"member": "In:Ga:Zn = 5:0:1, cooled at 30 K/ps", "note": "Over 14 of 14 sites, with a standard error of about 0.08.", "r²SCAN": 4.65, "HSE06": 4.46, "DD-PBE0": 4.19, "HISS": 4.3, "HSE06, relaxed": 4.41}, {"member": "In:Ga:Zn = 4:1:1, cooled at 10 K/ps", "note": "Over 13 of 14 sites, with a standard error of about 0.07.", "r²SCAN": 4.56, "HSE06": 4.37, "DD-PBE0": 4.06, "HISS": 4.24, "HSE06, relaxed": 4.32}, {"member": "In:Ga:Zn = 3:2:1, cooled at 10 K/ps", "note": "Over 14 of 16 sites, with a standard error of about 0.09.", "r²SCAN": 4.02, "HSE06": 3.78, "DD-PBE0": 3.43, "HISS": 3.55, "HSE06, relaxed": 3.74}, {"member": "In:Ga:Zn = 2:3:1, cooled at 10 K/ps", "note": "Over 15 of 16 sites, with a standard error of about 0.04.", "r²SCAN": 3.81, "HSE06": 3.56, "DD-PBE0": 3.16, "HISS": 3.36, "HSE06, relaxed": 3.52}, {"member": "In:Ga:Zn = 1:4:1, cooled at 10 K/ps", "note": "Over 16 of 16 sites, with a standard error of about 0.08.", "r²SCAN": 3.82, "HSE06": 3.55, "DD-PBE0": 3.11, "HISS": 3.32, "HSE06, relaxed": 3.52}, {"member": "In:Ga:Zn = 0:5:1, cooled at 10 K/ps", "note": "Over 16 of 16 sites, with a standard error of about 0.06.", "r²SCAN": 3.38, "HSE06": 3.1, "DD-PBE0": 2.6, "HISS": 2.86, "HSE06, relaxed": 3.07}], "agreement": {"margin": 0.12, "all methods": {"on_each_member's_sign": {"agree": 6, "disagree": 0}, "on_each_pair's_order": {"agree": 13, "disagree": 0, "too_close_to_tell": 2}}, "HSE06 against r²SCAN": {"on_each_member's_sign": {"agree": 6, "disagree": 0}, "on_each_pair's_order": {"agree": 13, "disagree": 0, "too_close_to_tell": 2}, "mean_difference": -0.237, "mean_absolute_difference_as_percent_of_the_mean_size": 5.9, "mean_absolute_difference_in_changes_between_members_as_percent_of_their_mean_size": 8.0}, "DD-PBE0 against r²SCAN": {"on_each_member's_sign": {"agree": 6, "disagree": 0}, "on_each_pair's_order": {"agree": 13, "disagree": 0, "too_close_to_tell": 2}, "mean_difference": -0.615, "mean_absolute_difference_as_percent_of_the_mean_size": 15.2, "mean_absolute_difference_in_changes_between_members_as_percent_of_their_mean_size": 26.0}, "HISS against r²SCAN": {"on_each_member's_sign": {"agree": 6, "disagree": 0}, "on_each_pair's_order": {"agree": 13, "disagree": 0, "too_close_to_tell": 2}, "mean_difference": -0.435, "mean_absolute_difference_as_percent_of_the_mean_size": 10.8, "mean_absolute_difference_in_changes_between_members_as_percent_of_their_mean_size": 16.7}, "HSE06, relaxed against r²SCAN": {"on_each_member's_sign": {"agree": 6, "disagree": 0}, "on_each_pair's_order": {"agree": 13, "disagree": 0, "too_close_to_tell": 2}, "mean_difference": -0.277, "mean_absolute_difference_as_percent_of_the_mean_size": 6.8, "mean_absolute_difference_in_changes_between_members_as_percent_of_their_mean_size": 6.1}}}, {"quantity": "the mean over sites of the energy of filling the same site's vacancy from ½N₂, from charge +2 to −1, with electrons at the conduction edge, in eV", "methods_and_checks": ["Plane-wave PAW DFT in our DFT code, in periodic amorphous cells of about 72 metal atoms that a learned potential quenched and r²SCAN relaxed. r²SCAN found the structures, and the hybrids are single points there. DD-PBE0 has 1/ε∞ of exact exchange, and HISS is a double range-separated hybrid. Each site is an O that was chosen at random, apart from its cell's others. \"HSE06, relaxed\" is no single point, but has each structure converged again in HSE06. At each charge DFT relaxed starting structures about the site. Where a first round of those gave a form of the wanted sort, with an even number of electrons, a learned potential proposed more. The lowest form of that sort was taken, which needn't be the lowest in the cell. Where hops were searched, it then settled, step by step, into any lower minimum that it reaches with its charge kept, either over less than 0.2 eV or, if that minimum is no hop away, by a way no higher than its lowest hop. The film wasn't annealed about it. At −1 it's the ion N³⁻ at the chosen O's site, or within 2.5 Å of it. At 0 that N has one hole, and at +1 it's bonded to a neighbouring O, wherever the two then lie. A lone N with two holes, or one that is bonded to several O, wasn't searched. A single hole counts as trapped if two atoms have at least 0.45 of its spin in r²SCAN, by Hirshfeld's moments. r²SCAN tends to spread a hole, and to distort the film too little about it. It may find none where a hybrid would, and the hybrids' single points may bind one too weakly. That, or a missed form, would make the correlation energy U too low. A formation energy has the Fermi level at the same method's conduction edge, counts N from ½N₂ and O from ½O₂ at rest, and has Kumagai and Oba's correction for a charge's images. A level (q/q′) is the Fermi level at which those charges' lowest forms tie. Unless they say otherwise, levels are counted from the same method's conduction edge in the perfect cell, with its atoms at rest, so a positive one is in the band. The valence edge is that cell's highest filled level, and a level under it means that the holes would rather be in the band. Two charges' forms may lie at different places, and what is calculated from both then includes the energy of that move. A site that has no such form, as one that traps nothing, has no value. Two sites that lead to one form count once. The methods share their sites, so they can agree on a difference that is only the sites' scatter. At 30 sites of ten such defects in three compositions, r²SCAN's search was repeated with up to twice the starts and other random shakes. Of their 55 forms, 51 kept their energy within 0.05 eV. The other four differed by 0.3 to 0.5 eV (20 to 35% of r²SCAN's mean gap), two each way, so a search can miss a lower form. In cells four times as large, relaxed again in r²SCAN at the lower cutoff and with no new search, 55 formation energies moved by 0.13 eV, and 39 levels by 0.12 (root mean squares; both about 9% of that gap). Those of charged added O, of two holes and of two trapped electrons moved by up to 0.5. At the same structures, 16 r²SCAN levels differed in VASP by 0.04 eV, and 47 formation energies by 0.08 (root mean squares; 3 and 6% of that gap). From each method's conduction edge, 27 two-electron levels of added O, and of N, F or Cl in an O's place, lay on average 0.60 eV higher in r²SCAN than in the RPA with G₀W₀'s edge, and 0.42 higher in HSE06 (20 and 14% of G₀W₀'s gap). DD-PBE0's and HISS's differed from the RPA's by 2 and 4% of it (root mean squares). No energy or level of this defect in an amorphous film was compared with a measurement, so those and their trends with composition are unchecked. In crystals, the enthalpies of making Zn₃N₂, GaN and InN from their metals' oxides and N₂, with O₂ given off, were compared with measured ones, at 298 K and with r²SCAN's harmonic modes. HSE06's were 8% too low (0.39 eV for each N; a root mean square), which misses our bar of 0.2 eV, DD-PBE0's 8%, r²SCAN's 6% and HISS's 3%. HSE06's changes between metals were off by 22% of the measured changes, within our bar of 50%. In crystalline ZnO, the (0/−1) level's depth under the conduction edge was compared with a measured optical threshold. HSE06's was 45% too shallow (0.95 eV), which misses our bar of 0.3 eV, r²SCAN's 72%, DD-PBE0's 30% and HISS's 27%, though a threshold can overstate a level's depth. There HSE06 puts most of the neutral form's hole on N, as is observed. The level's change between oxides is unchecked. HSE06's gap of amorphous InGaZnO₄ is 21% under measured ones, and DD-PBE0's and HISS's are 8 to 9% over."], "members": [{"member": "In:Ga:Zn = 5:0:1, cooled at 30 K/ps", "note": "Over 10 of 14 sites, with a standard error of about 0.18. Those that have it needn't be typical.", "r²SCAN": 2.47, "HSE06": 2.18, "DD-PBE0": 1.34, "HISS": 0.94, "HSE06, relaxed": 2.06}, {"member": "In:Ga:Zn = 4:1:1, cooled at 10 K/ps", "note": "Over 10 of 14 sites, with a standard error of about 0.20. Those that have it needn't be typical.", "r²SCAN": 2.16, "HSE06": 1.79, "DD-PBE0": 0.79, "HISS": 0.57, "HSE06, relaxed": 1.65}, {"member": "In:Ga:Zn = 3:2:1, cooled at 10 K/ps", "note": "Over 13 of 16 sites, with a standard error of about 0.18.", "r²SCAN": 0.72, "HSE06": 0.34, "DD-PBE0": -0.78, "HISS": -0.95, "HSE06, relaxed": 0.22}, {"member": "In:Ga:Zn = 2:3:1, cooled at 10 K/ps", "note": "Over 11 of 16 sites, with a standard error of about 0.28. Those that have it needn't be typical.", "r²SCAN": 0.21, "HSE06": -0.26, "DD-PBE0": -1.57, "HISS": -1.56, "HSE06, relaxed": -0.38}, {"member": "In:Ga:Zn = 1:4:1, cooled at 10 K/ps", "note": "Over 15 of 16 sites, with a standard error of about 0.19.", "r²SCAN": -0.28, "HSE06": -0.79, "DD-PBE0": -2.25, "HISS": -2.09, "HSE06, relaxed": -0.88}, {"member": "In:Ga:Zn = 0:5:1, cooled at 10 K/ps", "note": "Over 12 of 16 sites, with a standard error of about 0.21. Those that have it needn't be typical.", "r²SCAN": -1.46, "HSE06": -2.09, "DD-PBE0": -3.76, "HISS": -3.44, "HSE06, relaxed": -2.16}], "agreement": {"margin": 0.39, "all methods": {"on_each_member's_sign": {"agree": 3, "disagree": 1, "too_close_to_tell": 2}, "on_each_pair's_order": {"agree": 14, "disagree": 0, "too_close_to_tell": 1}}, "HSE06 against r²SCAN": {"on_each_member's_sign": {"agree": 3, "disagree": 0, "too_close_to_tell": 3}, "on_each_pair's_order": {"agree": 14, "disagree": 0, "too_close_to_tell": 1}, "mean_difference": -0.442, "mean_absolute_difference_as_percent_of_the_mean_size": 36.3, "mean_absolute_difference_in_changes_between_members_as_percent_of_their_mean_size": 8.0}, "DD-PBE0 against r²SCAN": {"on_each_member's_sign": {"agree": 3, "disagree": 1, "too_close_to_tell": 2}, "on_each_pair's_order": {"agree": 14, "disagree": 0, "too_close_to_tell": 1}, "mean_difference": -1.68, "mean_absolute_difference_as_percent_of_the_mean_size": 137.7, "mean_absolute_difference_in_changes_between_members_as_percent_of_their_mean_size": 28.9}, "HISS against r²SCAN": {"on_each_member's_sign": {"agree": 3, "disagree": 1, "too_close_to_tell": 2}, "on_each_pair's_order": {"agree": 14, "disagree": 0, "too_close_to_tell": 1}, "mean_difference": -1.72, "mean_absolute_difference_as_percent_of_the_mean_size": 141.8, "mean_absolute_difference_in_changes_between_members_as_percent_of_their_mean_size": 11.0}, "HSE06, relaxed against r²SCAN": {"on_each_member's_sign": {"agree": 3, "disagree": 0, "too_close_to_tell": 3}, "on_each_pair's_order": {"agree": 14, "disagree": 0, "too_close_to_tell": 1}, "mean_difference": -0.552, "mean_absolute_difference_as_percent_of_the_mean_size": 45.3, "mean_absolute_difference_in_changes_between_members_as_percent_of_their_mean_size": 6.7}}}, {"quantity": "the mean over sites of the energy of filling the same site's vacancy from ½N₂, from charge 0 to −1, with electrons at the conduction edge, in eV", "methods_and_checks": ["Plane-wave PAW DFT in our DFT code, in periodic amorphous cells of about 72 metal atoms that a learned potential quenched and r²SCAN relaxed. r²SCAN found the structures, and the hybrids are single points there. DD-PBE0 has 1/ε∞ of exact exchange, and HISS is a double range-separated hybrid. Each site is an O that was chosen at random, apart from its cell's others. \"HSE06, relaxed\" is no single point, but has each structure converged again in HSE06. At each charge DFT relaxed starting structures about the site. Where a first round of those gave a form of the wanted sort, with an even number of electrons, a learned potential proposed more. The lowest form of that sort was taken, which needn't be the lowest in the cell. Where hops were searched, it then settled, step by step, into any lower minimum that it reaches with its charge kept, either over less than 0.2 eV or, if that minimum is no hop away, by a way no higher than its lowest hop. The film wasn't annealed about it. At −1 it's the ion N³⁻ at the chosen O's site, or within 2.5 Å of it. At 0 that N has one hole, and at +1 it's bonded to a neighbouring O, wherever the two then lie. A lone N with two holes, or one that is bonded to several O, wasn't searched. A single hole counts as trapped if two atoms have at least 0.45 of its spin in r²SCAN, by Hirshfeld's moments. r²SCAN tends to spread a hole, and to distort the film too little about it. It may find none where a hybrid would, and the hybrids' single points may bind one too weakly. That, or a missed form, would make the correlation energy U too low. A formation energy has the Fermi level at the same method's conduction edge, counts N from ½N₂ and O from ½O₂ at rest, and has Kumagai and Oba's correction for a charge's images. A level (q/q′) is the Fermi level at which those charges' lowest forms tie. Unless they say otherwise, levels are counted from the same method's conduction edge in the perfect cell, with its atoms at rest, so a positive one is in the band. The valence edge is that cell's highest filled level, and a level under it means that the holes would rather be in the band. Two charges' forms may lie at different places, and what is calculated from both then includes the energy of that move. A site that has no such form, as one that traps nothing, has no value. Two sites that lead to one form count once. The methods share their sites, so they can agree on a difference that is only the sites' scatter. At 30 sites of ten such defects in three compositions, r²SCAN's search was repeated with up to twice the starts and other random shakes. Of their 55 forms, 51 kept their energy within 0.05 eV. The other four differed by 0.3 to 0.5 eV (20 to 35% of r²SCAN's mean gap), two each way, so a search can miss a lower form. In cells four times as large, relaxed again in r²SCAN at the lower cutoff and with no new search, 55 formation energies moved by 0.13 eV, and 39 levels by 0.12 (root mean squares; both about 9% of that gap). Those of charged added O, of two holes and of two trapped electrons moved by up to 0.5. At the same structures, 16 r²SCAN levels differed in VASP by 0.04 eV, and 47 formation energies by 0.08 (root mean squares; 3 and 6% of that gap). From each method's conduction edge, 27 two-electron levels of added O, and of N, F or Cl in an O's place, lay on average 0.60 eV higher in r²SCAN than in the RPA with G₀W₀'s edge, and 0.42 higher in HSE06 (20 and 14% of G₀W₀'s gap). DD-PBE0's and HISS's differed from the RPA's by 2 and 4% of it (root mean squares). No energy or level of this defect in an amorphous film was compared with a measurement, so those and their trends with composition are unchecked. In crystals, the enthalpies of making Zn₃N₂, GaN and InN from their metals' oxides and N₂, with O₂ given off, were compared with measured ones, at 298 K and with r²SCAN's harmonic modes. HSE06's were 8% too low (0.39 eV for each N; a root mean square), which misses our bar of 0.2 eV, DD-PBE0's 8%, r²SCAN's 6% and HISS's 3%. HSE06's changes between metals were off by 22% of the measured changes, within our bar of 50%. In crystalline ZnO, the (0/−1) level's depth under the conduction edge was compared with a measured optical threshold. HSE06's was 45% too shallow (0.95 eV), which misses our bar of 0.3 eV, r²SCAN's 72%, DD-PBE0's 30% and HISS's 27%, though a threshold can overstate a level's depth. There HSE06 puts most of the neutral form's hole on N, as is observed. The level's change between oxides is unchecked. HSE06's gap of amorphous InGaZnO₄ is 21% under measured ones, and DD-PBE0's and HISS's are 8 to 9% over."], "members": [{"member": "In:Ga:Zn = 5:0:1, cooled at 30 K/ps", "note": "Over 10 of 14 sites, with a standard error of about 0.24. Those that have it needn't be typical.", "r²SCAN": 1.3, "HSE06": 1.27, "DD-PBE0": 0.99, "HISS": 0.58, "HSE06, relaxed": 1.23}, {"member": "In:Ga:Zn = 4:1:1, cooled at 10 K/ps", "note": "Over 7 of 14 sites, with a standard error of about 0.17. Those that have it needn't be typical.", "r²SCAN": 1.08, "HSE06": 1.06, "DD-PBE0": 0.71, "HISS": 0.43, "HSE06, relaxed": 1.04}, {"member": "In:Ga:Zn = 3:2:1, cooled at 10 K/ps", "note": "Over 14 of 16 sites, with a standard error of about 0.13.", "r²SCAN": 0.25, "HSE06": 0.21, "DD-PBE0": -0.19, "HISS": -0.47, "HSE06, relaxed": 0.16}, {"member": "In:Ga:Zn = 2:3:1, cooled at 10 K/ps", "note": "Over 11 of 16 sites, with a standard error of about 0.18. Those that have it needn't be typical.", "r²SCAN": 0.16, "DD-PBE0": -0.37, "HISS": -0.52, "HSE06, relaxed": 0.06}, {"member": "In:Ga:Zn = 1:4:1, cooled at 10 K/ps", "note": "Over 15 of 16 sites, with a standard error of about 0.15.", "r²SCAN": -0.12, "HSE06": -0.21, "HISS": -0.89, "HSE06, relaxed": -0.24}, {"member": "In:Ga:Zn = 0:5:1, cooled at 10 K/ps", "note": "Over 13 of 16 sites, with a standard error of about 0.12.", "r²SCAN": -0.52, "HSE06": -0.61, "DD-PBE0": -1.22, "HISS": -1.21, "HSE06, relaxed": -0.64}]}]}